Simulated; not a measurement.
{"material": "amorphous Hf₇₁Al₁₉Zr₁₀ oxynitride with 26% N", "nominal_atomic_percent": {"Al": 7.07, "Hf": 26.43, "N": 16.32, "O": 46.45, "Zr": 3.72}, "how_its_cells_were_made": "The learned potential PET-MAD-S 1.6 cooled 6 melts of about 101 atoms (starting temperature 4300 to 4500 K) at 95 to 99 K/ps, with its pressure corrected to DFT's, to 45% of their starting temperature, and then to 300 K in a few ps. VASP, in r²SCAN+rVV10 without spin, then relaxed each glass's atoms and volume at 0 K. Springs kept the hot anions from pairing. So fast a quench leaves more disorder than a real glass has, and the composition may really crystallise or unmix.", "cell": "Number 4 of 6. One cell's values scatter about the glass's.", "atoms_in_the_cell": {"Al": 7, "Hf": 27, "N": 17, "O": 47, "Zr": 4}, "structure": {"method": "A learned potential's quench, last relaxed in r²SCAN+rVV10 by our DFT code.", "cubic_cell_side_angstrom": 10.816, "positions_angstrom": {"Al": [[8.68, 3.68, 9.72], [7.15, 7.64, 3.12], [4.96, 10.02, 3.8], [7.69, 2.76, 7.02], [6.33, 5.16, 7.33], [4.47, 4.84, 9.99], [9.14, 3.65, 2.18]], "Hf": [[2.78, 2.14, 7.33], [0.99, 5.35, 4.17], [7.94, 7.88, 7.26], [4.73, 8.31, 6.31], [10.17, 5.06, 6.83], [7.01, 0.87, 2.45], [3.1, 8.74, 9.51], [1.86, 10.0, 1.48], [9.9, 6.66, 1.74], [2.04, 10.46, 4.64], [5.11, 2.58, 5.0], [9.67, 10.03, 2.14], [7.68, 10.71, 5.61], [1.08, 7.58, 7.19], [0.1, 0.06, 7.12], [1.14, 4.59, 9.62], [0.55, 0.9, 10.05], [5.42, 0.24, 7.9], [7.95, 4.67, 4.57], [3.33, 5.28, 6.96], [8.13, 0.27, 9.58], [1.51, 2.49, 1.94], [10.03, 8.33, 9.75], [10.41, 8.36, 4.56], [6.76, 7.31, 10.29], [6.06, 4.07, 1.57], [2.29, 6.23, 1.36]], "N": [[0.67, 3.96, 5.59], [9.57, 5.15, 3.16], [7.42, 0.98, 7.43], [5.19, 6.24, 6.14], [4.16, 6.39, 2.1], [0.57, 9.76, 3.34], [6.46, 9.33, 6.74], [2.25, 10.48, 10.25], [5.57, 8.21, 3.96], [8.96, 8.14, 2.99], [6.05, 0.72, 4.35], [6.5, 3.68, 5.91], [4.94, 8.24, 10.32], [0.08, 6.63, 5.53], [1.49, 1.09, 6.0], [0.93, 9.28, 6.07], [10.1, 10.34, 9.06]], "O": [[8.25, 5.97, 6.14], [0.45, 5.81, 0.33], [1.76, 1.5, 3.64], [10.41, 2.6, 2.77], [9.13, 1.96, 9.8], [0.33, 0.61, 1.27], [0.87, 6.97, 2.77], [4.99, 3.89, 3.35], [10.06, 4.42, 8.86], [1.21, 5.59, 7.72], [4.04, 9.6, 7.94], [5.97, 5.42, 10.81], [4.01, 1.53, 8.92], [6.08, 0.33, 9.83], [3.1, 7.37, 7.43], [3.53, 3.52, 5.93], [6.91, 6.55, 8.35], [10.69, 8.77, 0.82], [2.6, 8.2, 0.81], [2.9, 5.64, 10.29], [7.63, 3.1, 3.02], [8.34, 4.05, 0.64], [1.9, 4.42, 2.44], [8.26, 0.03, 0.86], [2.82, 5.94, 4.91], [9.07, 3.41, 5.99], [0.98, 1.62, 8.29], [3.35, 9.78, 2.84], [7.96, 8.85, 9.18], [4.86, 4.82, 8.3], [3.02, 1.24, 1.41], [8.92, 9.03, 5.8], [6.82, 5.83, 3.35], [9.62, 0.84, 5.87], [6.68, 7.77, 1.44], [3.84, 9.78, 5.24], [6.19, 2.12, 1.09], [8.55, 0.13, 3.58], [9.85, 7.3, 7.93], [2.61, 3.8, 8.42], [4.38, 3.47, 0.29], [1.16, 8.08, 9.16], [1.02, 2.9, 10.76], [7.51, 3.89, 8.38], [4.47, 1.3, 6.47], [5.63, 10.33, 2.02], [8.83, 7.01, 0.01]], "Zr": [[4.69, 8.35, 1.57], [0.07, 2.2, 4.87], [4.48, 1.4, 0.04], [4.72, 5.99, 4.03]]}}, "density": {"method": "The volume that VASP's r²SCAN+rVV10 gave after the learned potential's quench.", "known_error": "It was 4% from the measured density (root mean square) in 45 oxide glasses and dense films.", "g_per_cm3": 8.35}, "thermal_conductivity": {"method": "Calculated by the harmonic theory of Allen and Feldman, in r²SCAN+rVV10 without spin, by our plane-wave PAW DFT code. That relaxed the cell's atoms again at its volume, to 0.003 eV/Å, and found its force constants by perturbation theory, at 500 eV and Γ. They were interpolated to 4×4×4 wavevectors, with the long-ranged forces of the Born charges. A mode's diffusivity sums its couplings to the others by the heat flux, and we gave that sum's delta function a Gaussian's standard deviation of 1.2 meV, which is four spacings of the lower half of the modes. The modes have Bose–Einstein statistics, and the structure is frozen at every temperature. Anharmonicity, the long free paths of sound waves, any electrons' heat and a film's interfaces are left out.", "known_error": "It usually reads low, and it failed its check on films. For about 55 bulk oxide glasses at room temperature, it gave a median 0.8 of the measured value, and 0.65 to 1.1 for eight in ten. About a quarter of those were measured as diffusivities, which we multiplied by our own heat capacities. For 19 oxide and nitride films the median was 0.8 too, but that range was 0.5 to 1.6, and it predicted the changes between one laboratory's films no better than assuming none. In–Zn and In–Ga–Zn oxides read 0.45 to 0.75, and no oxide of Hf or Zr could be checked. Other temperatures are nearly unchecked, and the cold values can be much lower still, as Si₃N₄'s was at 100 K.", "at_300_k_w_per_m_k": 0.82, "along_x_y_and_z_at_300_k_w_per_m_k": [0.788, 0.789, 0.883], "by_temperature_w_per_m_k": {"100 K": 0.385, "150 K": 0.538, "200 K": 0.66, "250 K": 0.752, "300 K": 0.82, "400 K": 0.906, "500 K": 0.955, "600 K": 0.985}}, "dielectric_response": {"method": "Perturbation theory in r²SCAN+rVV10 by our DFT code, on a shifted 2×2×2 mesh, with the ions' part from the harmonic modes at Γ. One soft mode can dominate that part in a cell.", "known_error": "These weren't themselves checked against measurements. In 356 oxide cells both constants were a median 2% above those of a method in VASP, whose static constant erred by about 25% against measured oxides. That one was 1.6 to 1.8 times too high for five of nine films with much La or Zr, and only 0.4 to 0.6 of the four highest measured constants, those of Nb₂O₅, SrTa₂O₆, LaLuO₃ and a bismuth borate.", "electronic_dielectric_constant": 4.95, "static_dielectric_constant": 19.9, "mean_born_charges_e": {"Al": 2.92, "Hf": 4.92, "N": -3.09, "O": -2.55, "Zr": 4.8}}, "run_times": ["r²SCAN+rVV10 relaxation, perturbation theory with a field and Allen–Feldman sums in our DFT code (102 atoms): 794 s on 16 vCPUs (AMD EPYC)."]}